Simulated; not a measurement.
{"formula": "CrPd5S", "space_group": "P4/mmm", "property": "orbital make-up of the electronic states", "method": {"name": "r²SCAN, with Löwdin's projections of the states", "program": "our DFT code", "known_error": "In our tests on 61 crystals, our DFT code and VASP agreed within 0.05 eV on a centre and 1 point on a share nine times in ten, but another choice of orbitals often changes a share by 10 to 60% of itself, and typically moves a centre by 0.1 eV, or by 0.3 for an early metal's d and 0.7 for a metal's p."}, "notes": ["Our DFT code projects the states on free atoms' orbitals, made orthogonal by Löwdin's method, and our own script averages over energy, so counts and shares are approximate.", "A shell's centre is the mean energy of the middle 80% of its filled states, over all its element's atoms, and its marks are the means around their 10% and 90% points. Its count includes its share of the bonds, so a formally empty shell has one too.", "Energies are from the Fermi level, and states are counted down to −12 eV, or −17 for Cr 3d and S 3p. A shell may have gaps between its marks, so its centre is a mean and needn't be a level. Weight in a distant band can pull a mark far out, and the centre too.", "Densities of states are of both spins, and are converged to about 5%, except beside narrow peaks and in dips. Those at the Fermi level are averaged over about 0.1 eV, so beside a steep edge they take in its tail.", "The rest of the states lies in shells that aren't named, such as most elements' outer s, or in no orbital, as between the atoms. Most metals' empty p shells aren't projected on, so their neighbours' counts and shares take in part of that weight.", "The remaining notes are on the crystal's structure and ground state.", "r²SCAN can give a metal moments that are too large, or that the real one lacks, and can choose the wrong order."], "values": {"filled_shells": {"Cr 3d": {"electrons_per_atom": 4.8, "centre_eV": -1.57, "lower_mark_eV": -4.1, "upper_mark_eV": -0.2}, "Pd 4d": {"electrons_per_atom": 9.3, "centre_eV": -3.02, "lower_mark_eV": -5.0, "upper_mark_eV": -1.1}, "S 3p": {"electrons_per_atom": 4.3, "centre_eV": -6.25, "lower_mark_eV": -7.5, "upper_mark_eV": -1.6}}, "states_at_the_fermi_level_per_eV_per_atom": 0.83, "mean_states_per_eV_per_atom_in_ranges_from_the_fermi_level": {"−1.5 to 0 eV": 0.96, "−0.3 to 0 eV": 1.0, "0 to 0.3 eV": 0.7, "0 to 1.5 eV": 0.42}, "shares_at_the_fermi_level_percent": {"Pd 4d": 47, "Cr 3d": 32, "S 3p": 10, "the rest": 11}, "states_at_the_fermi_level_per_eV_per_atom_of_its_element": {"Cr 3d": 1.87, "Pd 4d": 0.54, "S 3p": 0.6}}, "structure": {"cell": {"a": 3.93, "c": 6.879}, "sites": [["Cr", "1a", 0, 0, 0], ["Pd", "1c", 0.5, 0.5, 0], ["Pd", "4i", 0, 0.5, 0.2865], ["S", "1d", 0.5, 0.5, 0.5]], "relaxed_in": "r²SCAN", "starting_structure": "a calculated one from the Alexandria database"}, "ground_state": {"method": "r²SCAN", "program": "our DFT code", "energy_above_hull_meV_per_atom": 86, "magnetic_order": "antiferromagnetic"}, "notes_on_the_results": {"notes": ["Within 1.5 eV of the Fermi level the density of states, per eV and atom and averaged over about 0.1 eV, is highest (1.25) at the lower end of that range. Within 1.5 eV of the Fermi level it is lowest (0.27) at +1.00 eV."]}, "run_times": {"this_property": ["Our DFT code, r²SCAN single point with density of states (14 atoms, 7×7×7 k-mesh, 13×13×13 k-mesh for the density of states, spin-polarised): 64 s on 16 vCPUs (AMD EPYC)."]}}